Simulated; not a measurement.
{"formula": "La4InSbS9", "space_group": "P4_12_12", "property": "a calculation that gave no result", "of": "relaxed structure and ground state", "method": {"name": "AM05", "program": "VASP 6.6.1", "in_general": "The crystal is relaxed with density functional theory in VASP, a plane-wave PAW code, using AM05, a GGA functional, with spin. DFT starts from a learned potential's guess (PET-MAD or PET-OMat) where that lies near the starting structure, and from the starting structure too where the guess goes far. A few collinear magnetic orders are tried wherever a moment survives, and the relaxation keeps the starting symmetry unless such an order lowers it. All this is at 0 K, for perfectly ordered crystals, without zero-point energy, spin–orbit coupling, a Hubbard U or long-range dispersion forces. VASP gives the energies, forces and stresses, and our own optimiser moves the atoms and the cell, with the stress corrected for the finite cutoff."}, "notes": ["Its times may leave out other runs that it had begun."], "structure": {"relaxed_in": null, "starting_structure": "a measured one from the Crystallography Open Database", "before_relaxation": {"space_group": "P4_12_12", "cell": {"a": 10.273, "c": 28.312}, "sites": [["La", "8b", 0.003, 0.2319, 0.1991], ["La", "8b", 0.0104, 0.3518, 0.0524], ["La", "8b", 0.0558, 0.729, 0.9082], ["La", "8b", 0.0597, 0.2759, 0.9116], ["In", "8b", 0.0129, 0.7966, 0.0472], ["Sb", "8b", 0.0072, 0.1386, 0.6942], ["S", "4a", 0.1834, 0.1834, 0], ["S", "4a", 0.8107, 0.8107, 0], ["S", "8b", 0.002, 0.6059, 0.0987], ["S", "8b", 0.0032, 0.4964, 0.7182], ["S", "8b", 0.0053, 0.986, 0.1022], ["S", "8b", 0.0075, 0.1763, 0.7883], ["S", "8b", 0.017, 0.8143, 0.8001], ["S", "8b", 0.1757, 0.7026, 0.6264], ["S", "8b", 0.1895, 0.2988, 0.1275], ["S", "8b", 0.194, 0.7945, 0.5035]]}}, "notes_on_the_results": {"notes": ["It was stopped before it finished."]}, "run_times": {"this_calculation": ["The learned potential PET-MAD, first guess at the structure, which DFT may not use (120 atoms): 14 s on 4 vCPUs (Intel Xeon).", "VASP, AM05 single point (120 atoms, 4 k-points, spin-polarised, light settings): 2.7 h on 32 vCPUs (AMD EPYC).", "The learned potential PET-OMat, finite-difference Hessian to precondition DFT's relaxation (120 atoms): 35 s on 4 vCPUs (AMD EPYC).", "VASP, AM05 relaxation, unfinished (120 atoms, 4 k-points): 5.0 h on 32 vCPUs (AMD EPYC).", "Together these used 247 vCPU-hours."]}}